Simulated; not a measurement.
{"formula": "AgAlS2", "space_group": "I-42d", "property": "point defect", "of": {"defect": "interstitial Ag"}, "method": {"name": "DD-RSH-CAM supercell at one k-point, with the atoms held where r²SCAN left them after a search in PBEsol, and corrected for its size", "program": "VASP 6.6.1, with our DFT code for the band gap and the permittivities, and pydefect 0.10.1 for the correction", "known_error": "This sort of defect wasn't checked systematically, but donors' levels deeper than 0.1 eV were 0.4 eV from measured ones on average, and anion vacancies' 0.2 eV."}, "notes": ["Charges from +3 to −1 were calculated, in a supercell of 48 atoms whose images lie 10.4 Å apart. There, at one mean-value k-point, away from Γ, VASP relaxed nine defect structures with PBEsol, and then, with r²SCAN, the best at each charge that the defect held. A relaxation stops, often at its first step in the second functional, once it is predicted to gain under 4 meV more in the first or 8 meV in the second, and that gain is counted. One that runs out of steps may have up to 50 meV left. The size correction (after Kumagai and Oba) uses a static permittivity of 7.5 to 7.7 by axis.", "VASP then ran DD-RSH-CAM on four of the defect's structures and on the perfect cell, with the atoms held. Those are the states that were stable in r²SCAN or might become so, and the hybrid hasn't tested any other charge. The valence-band top is the perfect cell's highest level, moved by r²SCAN's step from its k-point to the true top, and the gap of 3.8 eV is DD-RSH-CAM's by our DFT code. DD-RSH-CAM's share of exact exchange falls from 100% at short range to 19% at long range, which is the inverse of the crystal's electronic permittivity, and is half way between at 0.4 Å.", "Where Ag has a partly filled d or f shell, its levels are less sure, since its structures and spins are r²SCAN's, and a hybrid too can misplace such a shell.", "Only its likeliest places were calculated, so a lower one may have been missed. Only the nearest neighbours are listed, so longer bonds may be left out.", "The remaining notes are on the crystal's structure and ground state.", "r²SCAN puts Cu's and Ag's filled d levels too high, so such a compound's gap is typically 0.6 to 1.1 eV too narrow, and can close."], "caution": "Some of these results are doubtful; see the notes after them.", "structure": {"cell": {"a": 5.732, "c": 10.34}, "sites": [["Ag", "4a", 0, 0, 0], ["Al", "4b", 0, 0, 0.5], ["S", "8d", 0.2953, 0.25, 0.125]], "relaxed_in": "r²SCAN", "starting_structure": "a measured one from the Crystallography Open Database"}, "values": {"host_band_gap_eV": 3.85, "stable_charges": [1, -1], "further_charges_may_be_stable": true, "transition_levels": [{"charges": "+1/-1", "above_valence_band_eV": 3.58, "below_conduction_band_eV": 0.27}]}, "ground_state": {"method": "r²SCAN", "program": "our DFT code", "energy_above_hull_meV_per_atom": 0, "magnetic_order": "none"}, "notes_on_the_results": {"notes": ["As the Fermi level rises through the gap, the defect's charge goes from +1 to −1. (+1/−1) lies 3.58 eV above the valence-band top and 0.27 eV below the conduction-band bottom. It takes more than one electron at once, but there the charge 0 lies 0.01 eV higher, so near that a negative U isn't shown.", "Counting from the valence-band top, the study from r²SCAN's energies, in HSE06's gap of 3.2 eV, has (+1/0) at 2.89 eV; (0/−1) unsettled at 3.00 eV. That puts (+1/0) 0.26 eV below HSE06's conduction-band bottom. That study's energy at a charge of 0 isn't plain r²SCAN's, whose self-interaction tends to spread a carrier. The trapped electron's energy is taken from its orbital, as calculated in the same structure without that carrier. Not all of that study's levels are settled.", "At a charge of +1, it has 3 S at 2.52 to 2.60 Å, 2 Ag at 2.71 Å and 2 Al at 2.96 Å, and 2 Ag atoms have moved 0.9 to 1.0 Å away from it. At a charge of −1, it has 1 S at 2.44 Å, 2 Al at 2.60 Å and 2 Ag at 2.72 Å, and 2 Ag atoms have moved 0.9 to 1.1 Å away from it."]}, "run_times": {"this_property": ["Our DFT code, r²SCAN DFPT permittivity and Born charges with their ground state (8 atoms, 5×5×5 k-mesh, 5×5×5 k-mesh for the density and further k-points of its own for the field's response): 23 s on 16 vCPUs (Intel Xeon).", "Our DFT code, RPA@r²SCAN dielectric matrix at one q-point with its ground state (8 atoms, 4 k-points, 709 empty bands, 150 eV screening cutoff): 8 s on 16 vCPUs (AMD EPYC).", "Our DFT code, DD-RSH-CAM single point (8 atoms, 75 k-points): 18 s on 16 vCPUs (AMD EPYC).", "Our DFT code, DD-RSH-CAM's screened stand-in single point with band energies (8 atoms, 75 k-points, bands at 2 k-points): 32 s on 16 vCPUs (AMD EPYC).", "Our DFT code, r²SCAN single point (8 atoms, 75 k-points): 3 s on 4 vCPUs (AMD EPYC).", "Our DFT code, HSE06 single point with band energies (8 atoms, 75 k-points, bands at 2 k-points): 19 s on 16 vCPUs (AMD EPYC).", "Our DFT code, r²SCAN single point with band energies (8 atoms, 5×5×5 k-mesh, bands at 4 k-points): 4 s on 4 vCPUs (AMD EPYC).", "Our DFT code, r²SCAN DFPT Γ-point phonons, permittivity and Born charges with their ground state (8 atoms, 5×5×5 k-mesh, 5×5×5 k-mesh for the density and further k-points of its own for the field's response): 40 s on 16 vCPUs (Intel Xeon).", "pydefect, finite-size charge corrections, 19 runs: 2 to 3 s each on 4 vCPUs (AMD EPYC), summing to 42 s.", "Its runs, timed or not, include those on the perfect crystal, and the semilocal search for the defect's structures."]}}